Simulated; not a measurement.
{"formula": "NiMn2Ti3(PO4)6", "space_group": "R3", "property": "surface energy and band edges", "of": {"face": "(0 1 -1 5)", "terminations": ["O (out of PO), with O (out of PO3) at 0.40 Å, O at 0.71 Å, TiPO2 (out of NiTiPO3) at 1.13 Å and O at 1.73 Å beneath it as cut", "O, with NiO (out of NiTiPO3) at 0.33 Å, O at 0.58 Å, PO2 (out of PO3) at 1.07 Å, Mn at 1.40 Å, P (out of PO) at 1.49 Å and 2 O at 1.65 Å beneath it as cut"]}, "method": {"name": "r²SCAN+U (U = 2.4 eV on Ni, 1.7 eV on Mn and 1.4 eV on Ti) on a slab, with HSE06 for the band edges that are marked so", "program": "dft"}, "notes": ["The cut isn't flat, but goes round some atoms.", "The cut breaks 5.8 Ti–O (1.87 to 2.07 Å), 4.1 Mn–O (2.23 to 2.27 Å) and 2.5 Ni–O (2.10 Å) bonds per nm², for the two new faces together.", "The slab's two sides differ, so its energy and stress are their means, and any pair of numbers is in the order of the terminations.", "With a U, the d or f electrons at a face may have several states, and no other was sought.", "The slab is bare and stoichiometric. A learned potential (PET-OMat) chose its cut and starting positions, from which r²SCAN+U relaxed it, with its middle held.", "The remaining notes are on the crystal's structure and ground state.", "In our tests on oxides, the gap in r²SCAN with a U missed measured ones by 0.5 eV on average, and was about as often too wide as too narrow.", "r²SCAN+U can choose the wrong magnetic order, or give one to a crystal that really has none."], "caution": "Some of these results are doubtful; see the notes after them.", "structure": {"cell": {"a": 8.566, "c": 20.934}, "sites": [["Ni", "3a", 0, 0, 0.0019], ["Mn", "3a", 0, 0, 0.1403], ["Mn", "3a", 0, 0, 0.6426], ["Ti", "3a", 0, 0, 0.2872], ["Ti", "3a", 0, 0, 0.4977], ["Ti", "3a", 0, 0, 0.7906], ["P", "9b", 0.0003, 0.2932, 0.8961], ["P", "9b", 0.0028, 0.7085, 0.3935], ["O", "9b", -0.0006, 0.1879, 0.8355], ["O", "9b", 0.0035, 0.8117, 0.3331], ["O", "9b", 0.0224, 0.8256, 0.4518], ["O", "9b", 0.0048, 0.1771, 0.5616], ["O", "9b", 0.0292, 0.8339, 0.069], ["O", "9b", 0.1362, 0.4587, 0.6231], ["O", "9b", 0.1736, 0.4804, 0.8888], ["O", "9b", 0.1709, 0.6868, 0.3884]], "relaxed_in": "r²SCAN+U (U = 2.4 eV on Ni, 1.7 eV on Mn and 1.4 eV on Ti)", "starting_structure": "a calculated one from the Materials Project", "slab": {"atoms": 180, "thickness_A": 18.2, "surface_cell": {"a": 8.57, "b": 14.83, "gamma": 73.2}}}, "values": {"mean_surface_energy_J_per_m2": null, "ionisation_energy_eV": null, "electron_affinity_eV": null}, "ground_state": {"method": "r²SCAN+U", "program": "dft", "energy_above_hull_meV_per_atom": 12, "magnetic_order": "ferromagnetic", "kind_of_order_is_decided_in_this_method": false}, "notes_on_the_results": {"notes": ["The slab, or the cell that it's set against, may not have kept the crystal's state of spins and orbitals, since the slab has under a quarter of that cell's gap. So its figures are unreliable, and none is given as a value.", "The remaining notes are on the crystal's structure and ground state.", "The magnetic order is undecided, since the lowest states are too close to rank with confidence."], "on_the_method": {"known_error": "None applies, since it gives no value."}}, "run_times": {"this_property": ["The learned potential PET-OMat, first guess at the structure, which DFT may not use (36 atoms): 15 s on 4 vCPUs (AMD EPYC).", "The learned potential PET-OMat, screening and relaxations of candidate slabs, 11 runs: from 7 s (at most 96 atoms) to 24 min (at most 200 atoms, 12 faces) on 16 vCPUs (AMD EPYC), summing to 56 min.", "r²SCAN+U single point, 23 runs (spin-polarised): from 25 s (36 atoms, 36 k-points) to 32 min (216 atoms, 6 k-points, cell with vacuum) on 16 vCPUs, summing to 2.6 h.", "r²SCAN+U single point, 7 runs (spin-polarised, cell with vacuum): from 24 min to 64 min (both of those: 180 atoms, 28 k-points) on 32 vCPUs (Intel Xeon), summing to 5.4 h.", "r²SCAN+U relaxation in a fixed cell, 2 runs (spin-polarised, cell with vacuum): 2.5 min (108 atoms, 4 k-points, 7 steps) and 24 min (180 atoms, 6 k-points, 9 steps) on 16 vCPUs (AMD EPYC).", "r²SCAN+U relaxation in a fixed cell (180 atoms, 15 k-points, spin-polarised, cell with vacuum, 3 steps): 19 min on 32 vCPUs (Intel Xeon).", "r²SCAN+U single point with band energies (180 atoms, 28 k-points, bands at 17 k-points, spin-polarised, cell with vacuum): 48 min on 32 vCPUs (Intel Xeon).", "r²SCAN+U single point with band energies (36 atoms, 16 k-points, bands at 1 k-point, spin-polarised): 28 s on 4 vCPUs (AMD EPYC).", "HSE06 single point with band energies (36 atoms, 16 k-points, bands at 2 k-points, spin-polarised): 1.9 min on 16 vCPUs (AMD EPYC).", "HSE06 single point (108 atoms, 6 k-points, spin-polarised, cell with vacuum): 49 min on 16 vCPUs (Intel Xeon).", "Together these used 285 vCPU-hours.", "These runs were for 7 cuts of its faces together."]}}